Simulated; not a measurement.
{"formula": "Ca3LaSn12", "space_group": "P4/mmm", "property": "optical response and colour of a metal", "method": {"name": "r²SCAN", "program": "dft", "known_error": "In our tests on 21 metals, its reflectance near 633 nm missed the measured one by 4 percentage points in the median, but by 19 to 28 in copper, TiN and AuAl₂, and in an earlier test by 38 in VN."}, "notes": ["The spectrum is that of independent particles, without local fields or spin–orbit coupling. The free electrons' damping isn't calculated, but taken as 0.1 eV. The transitions between bands are smeared by 0.1 eV, and their lifetimes, which would smooth peaks and dips, are left out.", "A reflectance is a flat surface's at normal incidence, and the colour is that of its mirror reflection in daylight. They and ε are means over polarisations. The film is free-standing and has that mean ε, and the sunlight is AM1.5G. The sphere is far smaller than the wavelength, and a value for a range is a mean over photon energy.", "r²SCAN misplaces the f levels of La, so the transitions from or to them are unreliable.", "The lowest plasmon is taken as the first energy at which ε₁ rises through zero with an ε₂ under 2, or under 5 if that zero is sharp. The strongest peak of energy loss can lie far higher. Over 8 eV ε₁ often grazes zero, so the plasmon can be many eV wide, and another zero could have counted. Its energy hasn't been tested against measurement.", "The remaining notes are on the crystal's structure and ground state.", "r²SCAN puts grey tin, the reference for Sn, about 0.1 eV per atom too far below white tin, the metal (against the real difference in Mehl et al., arXiv:2010.07168). So a metal's formation energy can be about 0.1 eV too high for each Sn atom, as our fit to measured intermetallics also finds, with a wide scatter. That changes its energy above the hull only where elemental Sn is a competing phase."], "structure": {"cell": {"a": 4.76, "c": 18.961}, "sites": [["Ca", "1a", 0, 0, 0], ["Ca", "2g", 0, 0, 0.249], ["La", "1b", 0, 0, 0.5], ["Sn", "1c", 0.5, 0.5, 0], ["Sn", "1d", 0.5, 0.5, 0.5], ["Sn", "2h", 0.5, 0.5, 0.2476], ["Sn", "4i", 0, 0.5, 0.1241], ["Sn", "4i", 0, 0.5, 0.3711]], "relaxed_in": "r²SCAN", "starting_structure": "a calculated one from the Alexandria database"}, "values": {"unscreened_plasma_energy_of_free_electrons_eV": 5.06, "least_unscreened_plasma_energy_over_polarisations_eV": 5.0, "polarisation_of_plasmon_and_onset": "none, as they are those of the mean ε", "lowest_plasmon_eV": 13.31, "interband_onset_eV": null, "reflectance_percent": {"450 nm": 74, "550 nm": 81, "633 nm": 81, "650 nm": 82}, "permittivity_at_633_nm": {"ε1": -28, "ε2": 21}, "interband_ε2": {"0.5 eV": 139, "0.75 eV": 115, "1 eV": 78, "1.25 eV": 50, "1.5 eV": 38, "2 eV": 19, "3 eV": 8.6, "5 eV": 5.5}, "plasmonic_quality_−ε1/ε2_at_633_nm": 1.4, "colour_CIELAB": {"L*": 92, "a*": -2, "b*": 5, "C*": 5}, "sunlight_absorbed_by_an_opaque_piece_percent": 20, "daylight_through_a_10_nm_film_percent": 19, "width_of_hyperbolic_range_eV": 0.0, "absorption_of_a_small_sphere_in_water_um2_per_um3": {"400 to 700 nm": 11, "700 to 1350 nm": 1.9}, "mean_interband_ε2_from_800_to_2500_nm": 80}, "ground_state": {"method": "r²SCAN", "program": "dft", "energy_above_hull_meV_per_atom": 41, "magnetic_order": "none"}, "notes_on_the_results": {"notes": ["The free electrons' plasma energy is 5.06 eV (5.0 across c and 5.2 along c). With the transitions between bands, the lowest plasmon lies at 13.31 eV, where the mean ε₁ rises through zero and ε₂, with the free electrons' part, is 0.18.", "The mean ε₂ of the transitions between bands is already over 1 at 0.3 eV, the lowest energy that is looked at, so no onset is given. A clear window, in which it stays under 1 just above the plasmon, is looked for only where the plasmon lies under 5 eV.", "The absorption of a small sphere of it in water has no strong, clear peak between 0.5 and 5 eV, but rises to 97 μm² per μm³ by 5 eV. The sphere's plasmon needs ε₁ near −3.5 and a small ε₂."]}, "run_times": {"this_property": ["r²SCAN single point with independent-particle optics (16 atoms, 243 k-points, 251 bands, k·p interpolation between the k-points): 97 s on 16 vCPUs (AMD EPYC)."]}}